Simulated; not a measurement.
{"formula": "BP", "crystal": "BP", "space_group": "F-43m", "property": "how much a point defect lowers the lattice thermal conductivity", "of": {"defect": "Mg on B's site", "site": "4a (0, 0, 0)", "charge": -1, "unpaired_electrons": 0, "guest's_distance_from_that_site_in_r²SCAN_Å": 0.0, "masses_amu": {"Mg": 24.3, "B": 10.8}, "1e20_per_cm3_as_percent_of_the_atoms": 0.12}, "series": ["Defects on B's site in BP, at a charge of −1, as scatterers of heat", "Mg on B's site in BP, at each charge, as a scatterer of heat", "Mg on B's site in different crystals, at a charge of −1, as a scatterer of heat"], "method": {"programs": "VASP 6.6.1 for the forces, phono3py 4.13 for three-phonon scattering and the Boltzmann equation, FourPhonon 1.3 for four-phonon scattering, and our own scripts for the sum over the three lowest branches, isotope scattering (by Tamura's formula), relaxations, force constants and T-matrix", "steps": ["The defect's spin and starting structure were taken from a separate search of ours in VASP, among several structures. By that search's energies in r²SCAN, set against HSE06's band edges, this is its stable charge for Fermi levels from 0.77 to 1.96 eV above the valence-band top, in a gap of 1.96 eV.", "It was relaxed in r²SCAN in supercells of 64 and 216 sites, and from r²SCAN's structure in HSE06 and in PBEsol in 64, each at that method's own lattice constants, in a uniform background charge. Since one k-point can distort a defect in the small supercell, r²SCAN relaxed it there with 4 symmetric ones, and the force that one alone then leaves was taken out of the other two methods' relaxations. Its distances and stretching constants are given for the large supercell in r²SCAN, and for the small one in the other two.", "In each of those, force constants were calculated for the guest and its first neighbours, and for any far-moved or spin-bearing atoms and their neighbours, by moves of ±0.02 Å, with symmetry used for equivalent atoms. In r²SCAN's small supercell that was done for the nearest 17 atoms, out to about the second neighbours, and every method takes the outer ones' part from there. HSE06 and PBEsol take the change from the small supercell to the large one from r²SCAN. Further out, to about 9 Å, the change in the force constants comes from the defect's strain and the pure crystal's third-order constants.", "Each phonon's rate of scattering is the T-matrix's, which holds to all orders for one defect in an endless crystal (after Mingo and others, 2010). It's averaged over the defect's orientations, multiplied by the concentration, and added to the phonon's other rates. A rate that is given for a frequency is a weighted mean over the phonons within about 12% of it, each scaled to it as the fourth power (or within about 20% and as the square, for the pure crystal's). So near a sharp resonance it can be far from the rate at that very frequency. Mass and bonds interfere, so their separate parts don't add up to the whole. A resonance here is a frequency at which one scattering channel's phase shift rises through an odd multiple of π/2, where that channel scatters as strongly as it can. It may be sharp or very broad, and is counted only if the shift goes on by at least 0.1π before it falls back. The shifts are found with the crystal's spectrum smoothed over about 0.2% of its highest frequency, so a resonance that needs a sharper feature of that spectrum, such as a flat band's edge, isn't counted. In 200 tests on coarser grids of frequencies and wavevectors, 96% gave the same result within 3%. In the others the lowest resonance moved by up to 60%, or was found on only one grid.", "The pure crystal was relaxed in each method, at 0 K and with no thermal expansion. HSE06's was relaxed in r²SCAN with the hybrid's change in the forces and stress added, as found in a supercell of 64 atoms.", "Its harmonic force constants come from moving each atom by ±0.02 Å, in r²SCAN in a supercell of 216 atoms. HSE06's and PBEsol's are those, plus the method's own difference from r²SCAN in 64 atoms. Each supercell has one k-point, away from Γ, and a cutoff of 420 eV. The dipoles' long-range part has VASP's Born charges in PBEsol, and the electronic permittivity in r²SCAN from our DFT code.", "Its third- and fourth-order constants were fitted to the forces in small, randomly shaken supercells, in r²SCAN and in PBEsol. HSE06 has no fit of its own. It takes r²SCAN's, with the third order multiplied by 1.04, the ratio of the two methods' cubic forces in one shaken supercell.", "The conductivity is the lattice's alone, with three-phonon, four-phonon and natural isotope scattering, and is a mean over directions unless one is named. Relaxation times were summed over a mesh of 29,791 wavevectors, except in the three lowest branches, which our own script summed over 6,000 distinct ones that crowd towards Γ. There the three- and four-phonon rates are interpolated, with the three-phonon ones near Γ calculated on meshes two and four times as fine. For longer waves than were calculated, both are taken to fall as the square of the frequency. What the full solution of the Boltzmann equation adds to the relaxation times' result was taken from a mesh of 9,261 wavevectors, and the tunnelling between branches was added."], "known_error": "This method missed our pass mark against measurements at 300 K. For 11 impurities that give few free carriers, r²SCAN's added thermal resistivity is typically off by a factor of 1.6, either way, where the mark was 1.5. The worst three are off by 2.5 to 3, and the conductivity itself typically by 22%. Of 21 pairs of their samples that differ clearly, 15 are in the right order. A twelfth impurity gave no result. It's much worse for dopants that give free carriers. For five in Si, 3C-SiC and GaN, the measured added resistivity is typically four times r²SCAN's, and can be far more, probably because the carriers' own scattering is left out. So these values aren't those of a crystal with that many free carriers. The change in the force constants is cut off beyond the nearest atoms, in every method alike. Against r²SCAN's own forces for a frozen sound wave, on ten dopants, that put the bonds' part of the scattering off by about 10% in the middle of the acoustic band, and by a typical factor of 1.5 (2.7 at worst) at the lowest frequencies tested, either way. Against published calculations of 12 defects, r²SCAN's added resistivity is within 40% for nine. For three shallow dopants it's about two to four times smaller than theirs, which we haven't explained."}, "results": {"r²SCAN": {"mean_conductivity_at_300_K_without_free_carriers_W_per_m_K": {"pure": 452, "1e17 per cm³": 448, "1e18 per cm³": 421, "1e19 per cm³": 317, "1e20 per cm³": 155, "1e21 per cm³": 58.7}, "defects_per_cm3_that_lower_it_by": {"a tenth": 1.7e+18, "half": 3.5e+19}, "with_1e20_defects_per_cm3": {"fall_at_300_K_percent": 66, "added_thermal_resistivity_at_300_K_m_K_per_kW": 4.2, "conductivity_at_300_K_with_part_of_the_scattering_W_per_m_K": {"the change of mass alone": 373, "the change of the bonds alone": 166}, "other_conductivities_W_per_m_K": {"at 200 K": {"pure": 903, "with_defects": 256}, "at 400 K": {"pure": 297, "with_defects": 117}, "at 600 K": {"pure": 177, "with_defects": 83.6}, "with boundaries that limit free paths to 20 nm, at 300 K": {"pure": 34.1, "with_defects": 25.5}, "with boundaries that limit free paths to 100 nm, at 300 K": {"pure": 105, "with_defects": 53.6}, "with boundaries that limit free paths to 1000 nm, at 300 K": {"pure": 272, "with_defects": 90.1}}, "below_which_half_of_the_heat_is_carried_by_relaxation_times_at_300_K": {"frequency_THz": {"pure": 5.7}, "free_path_nm": {"pure": 540}}, "mean_scattering_rates_of_phonons_at_300_K_per_ns": {"1.5 THz": {"by_the_defects": 0.15, "by_their_mass_alone": 0.0066, "by_their_bonds_alone": 0.14, "in_the_pure_crystal": 2.3}, "2 THz": {"by_the_defects": 0.5, "by_their_mass_alone": 0.022, "by_their_bonds_alone": 0.45, "in_the_pure_crystal": 4.8}, "3 THz": {"by_the_defects": 3.7, "by_their_mass_alone": 0.12, "by_their_bonds_alone": 2.7, "in_the_pure_crystal": 7.2}, "4 THz": {"by_the_defects": 87, "by_their_mass_alone": 0.45, "by_their_bonds_alone": 15, "in_the_pure_crystal": 6.8}, "6 THz": {"by_the_defects": 96, "by_their_mass_alone": 4.4, "by_their_bonds_alone": 130, "in_the_pure_crystal": 15}, "8 THz": {"by_the_defects": 160, "by_their_mass_alone": 17, "by_their_bonds_alone": 160, "in_the_pure_crystal": 36}}}, "lowest_resonance": {"frequency_THz": 4.5}, "the_guest's_neighbours": [{"to": "4 P", "distance_Å": 2.27, "stretching_constant_eV_per_Å2": 12.2}], "B's_neighbours_in_the_pure_crystal": [{"to": "4 P", "distance_Å": 1.96, "stretching_constant_eV_per_Å2": 9.3}], "principal_stiffnesses_against_moving_that_atom_alone_eV_per_Å2": {"Mg": [15.9, 15.9, 15.9], "B in the pure crystal": [19.9, 19.9, 19.9]}}, "HSE06": {"mean_conductivity_at_300_K_without_free_carriers_W_per_m_K": {"pure": 513, "1e17 per cm³": 508, "1e18 per cm³": 477, "1e19 per cm³": 352, "1e20 per cm³": 166, "1e21 per cm³": 62.3}, "defects_per_cm3_that_lower_it_by": {"a tenth": 1.6e+18, "half": 3.1e+19}, "with_1e20_defects_per_cm3": {"fall_at_300_K_percent": 68, "added_thermal_resistivity_at_300_K_m_K_per_kW": 4.1, "conductivity_at_300_K_with_part_of_the_scattering_W_per_m_K": {"the change of mass alone": 412, "the change of the bonds alone": 176}, "other_conductivities_W_per_m_K": {"at 200 K": {"pure": 1010, "with_defects": 272}, "at 400 K": {"pure": 339, "with_defects": 126}, "at 600 K": {"pure": 202, "with_defects": 90.4}, "with boundaries that limit free paths to 20 nm, at 300 K": {"pure": 35.3, "with_defects": 26.2}, "with boundaries that limit free paths to 100 nm, at 300 K": {"pure": 112, "with_defects": 55.8}, "with boundaries that limit free paths to 1000 nm, at 300 K": {"pure": 305, "with_defects": 94.2}}, "below_which_half_of_the_heat_is_carried_by_relaxation_times_at_300_K": {"frequency_THz": {"pure": 5.9}, "free_path_nm": {"pure": 550}}, "mean_scattering_rates_of_phonons_at_300_K_per_ns": {"1.5 THz": {"by_the_defects": 0.15, "by_their_mass_alone": 0.0065, "by_their_bonds_alone": 0.14, "in_the_pure_crystal": 2.2}, "2 THz": {"by_the_defects": 0.53, "by_their_mass_alone": 0.021, "by_their_bonds_alone": 0.47, "in_the_pure_crystal": 4.2}, "3 THz": {"by_the_defects": 4.1, "by_their_mass_alone": 0.12, "by_their_bonds_alone": 2.9, "in_the_pure_crystal": 6.2}, "4 THz": {"by_the_defects": 170, "by_their_mass_alone": 0.44, "by_their_bonds_alone": 18, "in_the_pure_crystal": 6.6}, "6 THz": {"by_the_defects": 96, "by_their_mass_alone": 4.4, "by_their_bonds_alone": 110, "in_the_pure_crystal": 12}, "8 THz": {"by_the_defects": 160, "by_their_mass_alone": 16, "by_their_bonds_alone": 160, "in_the_pure_crystal": 32}}}, "lowest_resonance": {"frequency_THz": 4.3}, "the_guest's_neighbours": [{"to": "4 P", "distance_Å": 2.25, "stretching_constant_eV_per_Å2": 12.9}], "B's_neighbours_in_the_pure_crystal": [{"to": "4 P", "distance_Å": 1.96, "stretching_constant_eV_per_Å2": 10.1}], "principal_stiffnesses_against_moving_that_atom_alone_eV_per_Å2": {"Mg": [15.9, 15.9, 15.9], "B in the pure crystal": [21.0, 21.0, 21.0]}}, "PBEsol": {"mean_conductivity_at_300_K_without_free_carriers_W_per_m_K": {"pure": 475, "1e17 per cm³": 471, "1e18 per cm³": 441, "1e19 per cm³": 326, "1e20 per cm³": 152, "1e21 per cm³": 57.1}, "defects_per_cm3_that_lower_it_by": {"a tenth": 1.6e+18, "half": 3.1e+19}, "with_1e20_defects_per_cm3": {"fall_at_300_K_percent": 68, "added_thermal_resistivity_at_300_K_m_K_per_kW": 4.5, "conductivity_at_300_K_with_part_of_the_scattering_W_per_m_K": {"the change of mass alone": 385, "the change of the bonds alone": 161}, "other_conductivities_W_per_m_K": {"at 200 K": {"pure": 938, "with_defects": 249}, "at 400 K": {"pure": 314, "with_defects": 116}, "at 600 K": {"pure": 187, "with_defects": 83.3}, "with boundaries that limit free paths to 20 nm, at 300 K": {"pure": 33.5, "with_defects": 24.9}, "with boundaries that limit free paths to 100 nm, at 300 K": {"pure": 104, "with_defects": 52.6}, "with boundaries that limit free paths to 1000 nm, at 300 K": {"pure": 280, "with_defects": 87.7}}, "below_which_half_of_the_heat_is_carried_by_relaxation_times_at_300_K": {"frequency_THz": {"pure": 5.5}, "free_path_nm": {"pure": 600}}, "mean_scattering_rates_of_phonons_at_300_K_per_ns": {"1.5 THz": {"by_the_defects": 0.19, "by_their_mass_alone": 0.0074, "by_their_bonds_alone": 0.18, "in_the_pure_crystal": 2.5}, "2 THz": {"by_the_defects": 0.68, "by_their_mass_alone": 0.024, "by_their_bonds_alone": 0.59, "in_the_pure_crystal": 4.5}, "3 THz": {"by_the_defects": 8.0, "by_their_mass_alone": 0.14, "by_their_bonds_alone": 4.1, "in_the_pure_crystal": 5.9}, "4 THz": {"by_the_defects": 330, "by_their_mass_alone": 0.53, "by_their_bonds_alone": 130, "in_the_pure_crystal": 6.4}, "6 THz": {"by_the_defects": 130, "by_their_mass_alone": 6.2, "by_their_bonds_alone": 130, "in_the_pure_crystal": 13}, "8 THz": {"by_the_defects": 140, "by_their_mass_alone": 16, "by_their_bonds_alone": 140, "in_the_pure_crystal": 41}}}, "lowest_resonance": {"frequency_THz": 3.8}, "the_guest's_neighbours": [{"to": "4 P", "distance_Å": 2.26, "stretching_constant_eV_per_Å2": 12.1}], "B's_neighbours_in_the_pure_crystal": [{"to": "4 P", "distance_Å": 1.96, "stretching_constant_eV_per_Å2": 9.5}], "principal_stiffnesses_against_moving_that_atom_alone_eV_per_Å2": {"Mg": [14.8, 14.8, 14.8], "B in the pure crystal": [19.6, 19.6, 19.6]}}}, "agreement": "At 300 K, 1e20 of these defects per cm³ lower the mean conductivity by 66% in r²SCAN, 68% in HSE06 and 68% in PBEsol. So the methods agree closely on the added resistivity, whose largest value is 1.09 times the smallest. Beside that of the B that it replaces, the guest's mean stiffness is 20% lower in r²SCAN, 24% lower in HSE06 and 25% lower in PBEsol. In every method the change of the bonds alone scatters more than that of mass. The lowest resonance is at 4.5 THz in r²SCAN, 4.3 THz in HSE06 and 3.8 THz in PBEsol.", "structure": {"host": {"cell_in_Å": {"r²SCAN": {"a": 4.532}, "HSE06": {"a": 4.516}, "PBEsol": {"a": 4.521}}, "sites_in_r²SCAN": [["B", "4a", 0.0, 0.0, 0.0], ["P", "4c", 0.25, 0.25, 0.25]], "starting_structure": "a measured one from the Crystallography Open Database"}, "the_guest's_place_in_r²SCAN_as_fractions_of_the_cell": [0.001, 0.001, 0.999], "nearby_atoms_in_r²SCAN_in_Å_from_the_guest_with_x_along_a_and_y_in_the_plane_of_a_and_b": [["Mg", 0.0, 0.0, 0.0], ["P", 1.31, 1.31, 1.32], ["P", -1.31, -1.31, 1.31], ["P", -1.32, 1.31, -1.31], ["P", 1.31, -1.32, -1.31], ["B", 2.32, 2.32, 0.01], ["B", -2.32, -2.32, 0.01], ["B", -2.32, 0.01, -2.32], ["B", -0.01, 2.32, -2.32], ["B", 2.32, 0.01, 2.32], ["B", -0.01, -2.32, 2.32], ["B", 2.32, -2.32, -0.01], ["B", 0.01, -2.32, -2.32], ["B", 2.32, -0.01, -2.32], ["B", -2.32, 2.32, -0.01], ["B", -2.32, -0.01, 2.32], ["B", 0.01, 2.32, 2.32]]}, "notes": {"on all the methods": ["These values are for this defect alone, spread at random, with no clusters or precipitates. The higher concentrations may be far more than the crystal can dissolve.", "A charged defect comes with free carriers or with other defects that balance its charge, and their own scattering is left out, as is any heat that carriers conduct. For a shallow dopant, the free carriers can scatter more than the dopant does.", "Spin–orbit coupling is left out.", "In r²SCAN, the added resistivity at 1e20 per cm³ changes by 0.24% without the finest mesh of wavevectors, by relaxation times, and by 6% if the second neighbours' own force constants come from the strain alone.", "The pure crystal's own force constants and scattering rates were calculated once beforehand, in 77 core-hours, which the runs below leave out.", "VASP prints its BRMIX warning once in a charged cell's first, rough run, since that starts from neutral atoms' density. That one is harmless."]}, "run_times": ["r²SCAN relaxation in VASP (64 atoms): 185 s on 32 vCPUs (AMD EPYC).", "r²SCAN relaxation in VASP, 2 runs (64 to 216 atoms): 41 to 417 s each on 16 vCPUs (Intel Xeon).", "r²SCAN force constants in VASP, 3 runs (64 to 216 atoms): 276 to 982 s each on 16 vCPUs (AMD EPYC, Intel Xeon).", "the change in the force constants, and the supercell's stability, 4 runs: 2 to 3 s each on 4 vCPUs (AMD EPYC).", "the T-matrix, and the Boltzmann equation in phono3py, 3 runs: 286 to 308 s each on 16 vCPUs (Intel Xeon).", "the scattering's phase shifts, for any resonances, 3 runs: 65 to 81 s each on 16 vCPUs (AMD EPYC, Intel Xeon).", "HSE06 relaxation in VASP (64 atoms): 125 s on 16 vCPUs (Intel Xeon).", "HSE06 force constants in VASP (64 atoms): 981 s on 16 vCPUs (AMD EPYC).", "PBEsol relaxation in VASP (64 atoms): 33 s on 16 vCPUs (AMD EPYC).", "PBEsol force constants in VASP (64 atoms): 257 s on 16 vCPUs (AMD EPYC)."]}